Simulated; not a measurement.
{"series": "W adatoms on Ir(111), with a pseudomorphic cap beneath them", "what_changes": "the cap", "about": "These values are gathered from the members' own records, and the series may have further members that aren't given here. A pair of members is compared in the methods that have both. The methods disagree on it if two put it in opposite orders, each by more than any stated margin, and it's otherwise too close to tell if one is within that margin. Signs are counted likewise. A percentage is null where the mean size is within the margin. Agreement between methods doesn't show that they're right.", "quantities": [{"quantity": "barrier for hopping, in the easiest direction, in eV", "methods_and_checks": [{"for": ["none"], "about": "Plane-wave PAW in the DFT code. Sites and paths were searched on a learned potential that was corrected to each member's first method, and were converged in every semilocal one, while any hybrid's values are single points. A barrier for hopping is the highest saddle on the lowest route that was found from the adatom's lowest site to a copy of it, less that site's energy. On flat faces, mostly of metals, r²SCAN+rVV10's barriers have a median error of 26% against 87 measurements, which misses our mark of 20%."}, {"for": ["1 Ru layer", "2 Ru layers", "1 Rh layer", "2 Rh layers", "1 Pt layer", "2 Pt layers"], "about": "Plane-wave PAW in the DFT code. Sites and paths were searched on a learned potential that was corrected to each member's first method, and were converged in every semilocal one, while any hybrid's values are single points. A barrier for hopping is the highest saddle on the lowest route that was found from the adatom's lowest site to a copy of it, less that site's energy. On flat faces, mostly of metals, r²SCAN+rVV10's barriers have a median error of 26% against 87 measurements, which misses our mark of 20%. No strained, capped, alloyed or partly covered metal was among them."}], "members": [{"member": "none", "r²SCAN+rVV10": 0.668, "PBEsol": 0.68, "RPBE": 0.651}, {"member": "1 Ru layer", "note": "Its own record lists a doubt.", "r²SCAN+rVV10": 0.647, "PBEsol": 0.639, "RPBE": 0.602}, {"member": "2 Ru layers", "note": "Its own record lists a doubt.", "r²SCAN+rVV10": 0.61, "PBEsol": 0.609, "RPBE": 0.57}, {"member": "1 Rh layer", "note": "Its own record lists a doubt.", "r²SCAN+rVV10": 0.559, "PBEsol": 0.551, "RPBE": 0.523}, {"member": "2 Rh layers", "note": "Its own record lists a doubt.", "PBEsol": 0.53, "r²SCAN+rVV10": 0.525, "RPBE": 0.499}, {"member": "1 Pt layer", "r²SCAN+rVV10": 0.295, "PBEsol": 0.354, "RPBE": 0.286}, {"member": "2 Pt layers", "r²SCAN+rVV10": 0.169, "PBEsol": 0.2, "RPBE": 0.172}], "agreement": {"margin": 0.02, "all methods": {"on_each_member's_sign": {"agree": 7, "disagree": 0}, "on_each_pair's_order": {"agree": 21, "disagree": 0}}, "PBEsol against r²SCAN+rVV10": {"on_each_member's_sign": {"agree": 7, "disagree": 0}, "on_each_pair's_order": {"agree": 21, "disagree": 0}, "mean_difference": 0.0129, "mean_absolute_difference_as_percent_of_the_mean_size": 3.6, "mean_absolute_difference_in_changes_between_members_as_percent_of_their_mean_size": 12.8}, "RPBE against r²SCAN+rVV10": {"on_each_member's_sign": {"agree": 7, "disagree": 0}, "on_each_pair's_order": {"agree": 21, "disagree": 0}, "mean_difference": -0.0243, "mean_absolute_difference_as_percent_of_the_mean_size": 5.1, "mean_absolute_difference_in_changes_between_members_as_percent_of_their_mean_size": 9.8}}}, {"quantity": "adsorption energy, in eV", "methods_and_checks": ["Plane-wave PAW in the DFT code. Sites and paths were searched on a learned potential that was corrected to each member's first method, and were converged in every semilocal one, while any hybrid's values are single points. An adsorption energy is from the clean slab and the free atom, and is negative where the atom binds. Against 26 measured adsorption energies of metal atoms, nearly all on metals, r²SCAN+rVV10's median error is 26% (0.53 eV; always guessing the measured median gives 15%), and it binds too strongly in 21. That misses our mark of 10%."], "members": [{"member": "none", "r²SCAN+rVV10": -6.661, "PBEsol": -7.414, "RPBE": -6.13}, {"member": "1 Cu layer", "note": "Its own record lists a doubt, and the adatom is only metastable on the surface. A rearranged structure has an adsorption energy of -6.95 eV in r²SCAN+rVV10.", "r²SCAN+rVV10": -5.286, "PBEsol": -6.083, "RPBE": -4.368}, {"member": "2 Cu layers", "note": "Its own record lists a doubt, and the adatom is only metastable on the surface. A rearranged structure has an adsorption energy of -5.23 eV in r²SCAN+rVV10.", "r²SCAN+rVV10": -3.708, "PBEsol": -4.546, "RPBE": -2.916}, {"member": "1 Ru layer", "note": "Its own record lists a doubt.", "r²SCAN+rVV10": -7.406, "PBEsol": -8.2, "RPBE": -6.817}, {"member": "2 Ru layers", "note": "Its own record lists a doubt.", "r²SCAN+rVV10": -6.83, "PBEsol": -7.688, "RPBE": -6.304}, {"member": "1 Rh layer", "note": "Its own record lists a doubt.", "r²SCAN+rVV10": -6.334, "PBEsol": -7.134, "RPBE": -5.762}, {"member": "2 Rh layers", "note": "Its own record lists a doubt.", "PBEsol": -7.733, "r²SCAN+rVV10": -6.823, "RPBE": -6.295}, {"member": "1 Pt layer", "r²SCAN+rVV10": -4.702, "PBEsol": -5.642, "RPBE": -4.279}, {"member": "2 Pt layers", "r²SCAN+rVV10": -5.32, "PBEsol": -6.151, "RPBE": -4.893}], "agreement": {"margin": 0.02, "all methods": {"on_each_member's_sign": {"agree": 9, "disagree": 0}, "on_each_pair's_order": {"agree": 35, "disagree": 0, "too_close_to_tell": 1}}, "PBEsol against r²SCAN+rVV10": {"on_each_member's_sign": {"agree": 9, "disagree": 0}, "on_each_pair's_order": {"agree": 35, "disagree": 0, "too_close_to_tell": 1}, "mean_difference": -0.836, "mean_absolute_difference_as_percent_of_the_mean_size": 14.2, "mean_absolute_difference_in_changes_between_members_as_percent_of_their_mean_size": 4.9}, "RPBE against r²SCAN+rVV10": {"on_each_member's_sign": {"agree": 9, "disagree": 0}, "on_each_pair's_order": {"agree": 35, "disagree": 0, "too_close_to_tell": 1}, "mean_difference": 0.59, "mean_absolute_difference_as_percent_of_the_mean_size": 10.0, "mean_absolute_difference_in_changes_between_members_as_percent_of_their_mean_size": 12.7}}}, {"quantity": "barrier for exchange with a surface atom, in eV", "methods_and_checks": ["Plane-wave PAW in the DFT code. Sites and paths were searched on a learned potential that was corrected to each member's first method, and were converged in every semilocal one, while any hybrid's values are single points. In an exchange the adatom takes a surface atom's place, and that atom becomes the adatom. On flat faces, mostly of metals, r²SCAN+rVV10's barriers have a median error of 26% against 87 measurements, which misses our mark of 20%. No strained, capped, alloyed or partly covered metal was among them."], "members": [{"member": "1 Pt layer", "r²SCAN+rVV10": 0.675, "PBEsol": 1.002, "RPBE": 0.566}, {"member": "2 Pt layers", "r²SCAN+rVV10": 0.724, "PBEsol": 1.038, "RPBE": 0.617}], "agreement": {"margin": 0.02, "all methods": {"on_each_member's_sign": {"agree": 2, "disagree": 0}, "on_each_pair's_order": {"agree": 1, "disagree": 0}}, "PBEsol against r²SCAN+rVV10": {"on_each_member's_sign": {"agree": 2, "disagree": 0}, "on_each_pair's_order": {"agree": 1, "disagree": 0}, "mean_difference": 0.321, "mean_absolute_difference_as_percent_of_the_mean_size": 45.8, "mean_absolute_difference_in_changes_between_members_as_percent_of_their_mean_size": 26.5}, "RPBE against r²SCAN+rVV10": {"on_each_member's_sign": {"agree": 2, "disagree": 0}, "on_each_pair's_order": {"agree": 1, "disagree": 0}, "mean_difference": -0.108, "mean_absolute_difference_as_percent_of_the_mean_size": 15.4, "mean_absolute_difference_in_changes_between_members_as_percent_of_their_mean_size": 4.1}}}]}